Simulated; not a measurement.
{"reaction": "[Cu(C₆H₅N₃)(H₂O)₅]²⁺ + C₆H₅N₃ ⇌ [Cu(C₆H₅N₃)₂(H₂O)₄]²⁺ + H₂O", "what": "Binding of C₆H₅N₃, to give Cu(II) with 2 × benzotriazole, at a net charge of +2", "ligand": {"name": "benzotriazole", "as_a_neutral_molecule": "C₆H₅N₃", "SMILES_without_its_movable_protons,_and_with_its_donors_numbered": "c12ccccc1[n-:1][n:2][n:3]2"}, "about": "An equilibrium in water at 25 °C and infinite dilution, of the sort that decides what wet etches, cleans and polishes dissolve and keep in solution. A complex here has one central atom, and is given in its lowest form found, with whatever number of bound waters that has. Ions and ligands are crossed to fill series, so many of these species would really precipitate, polymerise or react further, or form too slowly to be seen, and none of that is considered.", "series": ["Binding of C₆H₅N₃, to give M(II) with 2 × benzotriazole, at a net charge of +2", "Binding of L, with a charge of 0, to give Cu(II) with 2 × L, at a net charge of +2", "Binding of C₆H₅N₃, to give Cu(II) with n × benzotriazole, at a net charge of +2"], "method": {"solvent": "There are two models of the water, both inside a continuum. The fuller one gives each solute 12 explicit outer waters, beyond any that are bound to its centre. The other has no outer waters. The continuum has no hydrogen bonds, and hydrates small or highly charged ions too weakly, so without outer waters a reaction that neutralises charge is often too favourable by many powers of ten.", "structures": "The learned potential OrbMol-v2, with a cheap continuum and corrections from DFT, searched the number of bound waters, the donors, the protons' places, the shape and the conformation. The lowest forms were then relaxed in B3LYP-D4 by PySCF, in C-PCM water with SMD's radii, with def2-SVP on H to F, def2-TZVP on heavier atoms (less the main groups' f functions), and diffuse functions on N, chalcogens and halogens. They were ranked by their free energy in ωB97M-V, the main method, less 8 kJ/mol for each bound water, which is our estimate of its gain from outer waters. The lowest was given outer waters, as were any close second and any likely form with one or two more bound waters, which may last only among outer ones. The lowest of those was then taken, by that method and the potential's vibrations, or by DFT's own where those were in doubt. It's used in every method. The model with no outer waters uses the form from which that cluster was begun, which needn't be its own lowest. Except under its clusters, a species is described below as it is with no outer waters.", "outer_waters": "The learned potential searched about 250 arrangements of the outer waters on that form, and B3LYP-D4 relaxed the whole of the likeliest cluster in which the solute keeps its protons and ligands. Its vibrations are from one-sided differences of DFT's forces, less the potential's estimate of their anharmonic error. A solute X has the chemical potential of X(H₂O)₁₂, less that of (H₂O)₁₂ at a twelfth of the liquid's concentration. One minimum so stands for the liquid's many arrangements. Bound waters may come off as it relaxes, which leaves more than 12 outer ones, and those further ones are subtracted at water's own chemical potential. The solute's conformation isn't searched again among the waters, so it may keep an inner hydrogen bond that they would really open. A free ligand, or an ion with only water's ligands, usually has the mean of two or three independent searches. Any CCSD(T) value with outer waters is ωB97M-V's, plus what CCSD(T) changes in the reaction without them, in which each proton is for this counted as H₃O⁺ less H₂O. There is none if a species has another form among the waters.", "free_energies": "All methods share the terms for nuclear motion: a rigid rotor with B3LYP-D4's unscaled harmonic vibrations, from differences of its forces, with Grimme's free-rotor entropy for modes under about 100 cm⁻¹. Small imaginary wavenumbers, which waters' nearly free turns often give, count as real. The terms include the spin's multiplicity and the symmetry number, which for a complex and its clusters is that of its donors on the nearest ideal polyhedron, halved if it's chiral and its ligand isn't. A linear complex has the whole molecule's, if that is larger. Other forms, conformers and orbital degeneracy aren't counted. Solutes are at 1 mol/L, and water is the pure liquid.", "energies": "Final energies are single points by PySCF, in the def2-TZVPD basis with density fitting, in SMD's continuum of water at 25 °C, with SMD18's radii for Br and I and at least 2 Å for each metal. Elements past Kr have def2's scalar-relativistic core potentials, and there is no other relativity, no spin–orbit coupling and no counterpoise correction. The second continuum is C-PCM, with 1.2 times the van der Waals radii (1.32 Å for H, and at least 2.4 Å for metals) and no surface tensions. The values in a vacuum are on the same structures. There most ions with two or more negative charges don't bind their last electrons, which only the basis holds in. Open shells are unrestricted. Several fillings of the centre's open shell were tried where its levels lie close.", "water": "With outer waters, a water molecule's chemical potential is the step from (H₂O)₁₂ to (H₂O)₁₃, by the means of about 16 searches of each. Without them, it's that of one molecule in the continuum, at 55.34 mol/L.", "properties": "Charges, spins and Wiberg's bond orders are of ωB97M-V's orbitals in SMD, in intrinsic atomic orbitals that are built on the free atoms' Hartree–Fock orbitals. The frontier levels are that calculation's too, where the lowest empty one is often a diffuse state, and the dipole is about the centre of mass.", "tests": "Of 464 species that were searched again with twice the starts, 13 came out over 14 kJ/mol lower with outer waters, which is 2.5 powers of ten in a constant, and 13 as much higher. The largest fall was 25 kJ/mol. Of 925 searches of outer waters on ions that had several, 1 ended over 25 kJ/mol above their middle one, or the lower of two. Such a stray is left out, but wouldn't be noticed in a complex with a ligand, which nearly always has only one. In 189 reactions with no outer waters, ωB97M-V/def2-QZVPPD was 2.9 kJ/mol from the main method on average (4.2% of their free energies' mean size). In 189 reactions with no outer waters, ωB97M-V by Psi4 was 0.9 kJ/mol from the main method on average (1.3% of their free energies' mean size).", "runs": "The runs below include those on rival forms, whose warnings needn't apply to the forms that are used."}, "doubts": ["Some of these results are doubtful; see the notes after them."], "results": [{"model": "with 12 outer waters", "equation": "[Cu(C₆H₅N₃)(H₂O)₅]²⁺ + C₆H₅N₃ ⇌ [Cu(C₆H₅N₃)₂(H₂O)₄]²⁺ + H₂O", "known_error": "Against 553 binding constants that were measured, or follow from measured constants, ωB97M-V's values with 12 outer waters were 2.5 powers of ten off on average (50% of their mean size), with a mean error of +1.8. The other methods' average misses were: PBE0-D3(BJ) 3.3, r²SCAN-D4 2.9, CCSD(T) 2.5 (on 131). Between like-charged cases that differ only in the ion or the ligand, the 2741 changes were off by 67% of their measured mean size, and 92% of the 1754 of a power of ten or more had the right sign. Within one oxidation state, the 2708 changes were off by 67% of their measured mean size, and 92% of the 1736 of a power of ten or more had the right sign. The check of ωB97M-V, whose marks were 2 powers of ten, 50% and 85%, was missed. For the 270 with a ligand that we class, like this one, as binding by one donor, the mean error was +0.3, with a standard deviation of 1.9. For the 78 with this case's charges, the mean error was +2.4, with a standard deviation of 1.8. For the 59 with this ion, the mean error was +2.8, with a standard deviation of 2.0. Too few have this ligand to give an error for those.", "scatter": "Independent searches of one solute's outer waters scatter by about 6 kJ/mol, which here is a standard deviation of about 1.5 in the value.", "log₁₀ K of binding": {"ωB97M-V": 3.5, "PBE0-D3(BJ)": 2.7, "r²SCAN-D4": 3.8}, "agreement": "The 3 methods agree in sign, and span 1.1, or 31% of ωB97M-V's value. They share the structures and the model of the water, whose errors aren't in that spread."}, {"model": "with no outer waters", "equation": "[Cu(C₆H₅N₃)(H₂O)₅]²⁺ + C₆H₅N₃ ⇌ [Cu(C₆H₅N₃)₂(H₂O)₄]²⁺ + H₂O", "known_error": "Against 553 binding constants that were measured, or follow from measured constants, ωB97M-V's values with no outer waters were 9.3 powers of ten off on average (185% of their mean size), with a mean error of +9.3. The other methods' average misses were: PBE0-D3(BJ) 10.0, r²SCAN-D4 10.1, LC-ωPBE-D3(BJ) 10.4, CCSD(T) 9.1 (on 188). Between like-charged cases that differ only in the ion or the ligand, the 2741 changes were off by 121% of their measured mean size, and 93% of the 1754 of a power of ten or more had the right sign. Within one oxidation state, the 2708 changes were off by 120% of their measured mean size, and 93% of the 1736 of a power of ten or more had the right sign. The check of ωB97M-V, whose marks were 2 powers of ten, 50% and 85%, was missed. For the 270 with a ligand that we class, like this one, as binding by one donor, the mean error was +6.9, with a standard deviation of 5.1. For the 78 with this case's charges, the mean error was +4.3, with a standard deviation of 3.5. For the 59 with this ion, the mean error was +9.6, with a standard deviation of 5.4. Too few have this ligand to give an error for those.", "log₁₀ K of binding": {"ωB97M-V": 2.1, "PBE0-D3(BJ)": 2.4, "r²SCAN-D4": 2.4, "LC-ωPBE-D3(BJ)": 3.9}, "agreement": "The 4 methods agree in sign, and span 1.8, or 86% of ωB97M-V's value. They share the structures and the model of the water, whose errors aren't in that spread.", "in_another_continuum": {"ωB97M-V in C-PCM": 3.3}}], "free_energy's_parts_kJ_per_mol": {"ωB97M-V energy in a vacuum": -140.8, "ωB97M-V SMD solvation": 99.2, "B3LYP-D4 nuclear motion, with spin and symmetry": 29.7, "total with no outer waters": -12.0, "ωB97M-V change to the model with outer waters": -7.7, "total with 12 outer waters": -19.7}, "species": [{"species": "[Cu(C₆H₅N₃)(H₂O)₅]²⁺", "spin": "doublet", "spins_tried": ["doublet"], "ωB97M-V_⟨S²⟩": 0.751, "coordination_number": 6, "shape": "octahedral", "opposite_each_other": ["H₂O and H₂O", "H₂O and H₂O", "H₂O and ring N (like atom 1) of C₆H₅N₃"], "bonds_to_the_centre": [{"donor": "ring N (like atom 1) of C₆H₅N₃", "B3LYP-D4_lengths_Å": [1.978], "ωB97M-V_bond_orders": [0.26]}, {"donor": "H₂O", "B3LYP-D4_lengths_Å": [2.015, 2.081, 2.087, 2.302, 2.329], "ωB97M-V_bond_orders": [0.18, 0.15, 0.15, 0.07, 0.07]}], "ωB97M-V_charges_e": {"Cu": 1.45, "C₆H₅N₃": 0.18, "H₂O, on average": 0.07}, "ωB97M-V_spin_on_the_centre": 0.79, "the_ligands'_movable_protons_are_on": {"ring N (like atom 1)": 1}, "most_positive_proton": {"on": "O", "ωB97M-V_charge_e": 0.442, "B3LYP-D4_bond_length_Å": 0.973}, "ωB97M-V_levels_eV": {"highest filled": -9.404, "lowest empty": -1.06}, "ωB97M-V_dipole_D": 9.96, "ωB97M-V_SMD_solvation_energy_kJ_per_mol": -802.2, "B3LYP-D4_zero_point_energy_kJ_per_mol": 607.0, "symmetry_number": 4, "searched": {"relaxations by the learned potential": 660, "constitutions ranked by DFT": 52, "forms that DFT began to relax": 9}, "other_forms": [{"form": "[Cu(C₆H₅N₃)(H₂O)₄]²⁺", "spin": "doublet", "shape": "square pyramidal", "donors": {"ring N (like atom 1) of C₆H₅N₃": 1, "H₂O": 4}, "the_ligands'_movable_protons_are_on": {"ring N (like atom 1)": 1}, "free_energy_above_it_with_no_outer_waters_kJ_per_mol": {"ωB97M-V": 5.8, "PBE0-D3(BJ)": 2.4, "r²SCAN-D4": 6.0, "LC-ωPBE-D3(BJ)": 0.0}}], "its_clusters_with_outer_waters": [{"hydrogen_bonds_given_to_the_outer_waters": 11, "hydrogen_bonds_taken_from_them": 4, "ωB97M-V_charge_on_them_e": 0.5, "B3LYP-D4_bonds_to_the_centre_Å": {"ring N (like atom 1) of C₆H₅N₃": [2.011], "H₂O": [2.012, 2.046, 2.061, 2.383, 2.43]}, "ωB97M-V_chemical_potential_less_that_with_no_outer_waters_kJ_per_mol": -17.9}]}, {"species": "C₆H₅N₃", "spin": "singlet", "the_ligands'_movable_protons_are_on": {"ring N (like atom 1)": 1}, "most_positive_proton": {"on": "N", "ωB97M-V_charge_e": 0.377, "B3LYP-D4_bond_length_Å": 1.019}, "ωB97M-V_most_negative_donor's_charge_e": -0.27, "ωB97M-V_levels_eV": {"highest filled": -8.981, "lowest empty": 0.652}, "ωB97M-V_dipole_D": 5.94, "ωB97M-V_SMD_solvation_energy_kJ_per_mol": -43.2, "B3LYP-D4_zero_point_energy_kJ_per_mol": 279.1, "symmetry_number": 1, "searched": {"relaxations by the learned potential": 176, "constitutions ranked by DFT": 2, "forms that DFT began to relax": 2}, "its_clusters_with_outer_waters": [{"hydrogen_bonds_given_to_the_outer_waters": 1, "hydrogen_bonds_taken_from_them": 2, "ωB97M-V_charge_on_them_e": -0.08, "ωB97M-V_chemical_potential_less_that_with_no_outer_waters_kJ_per_mol": 19.0}, {"hydrogen_bonds_given_to_the_outer_waters": 1, "hydrogen_bonds_taken_from_them": 2, "ωB97M-V_charge_on_them_e": -0.08, "ωB97M-V_chemical_potential_less_that_with_no_outer_waters_kJ_per_mol": 19.6}, {"hydrogen_bonds_given_to_the_outer_waters": 1, "hydrogen_bonds_taken_from_them": 2, "ωB97M-V_charge_on_them_e": -0.07, "ωB97M-V_chemical_potential_less_that_with_no_outer_waters_kJ_per_mol": 11.4}]}, {"species": "[Cu(C₆H₅N₃)₂(H₂O)₄]²⁺", "spin": "doublet", "spins_tried": ["doublet"], "ωB97M-V_⟨S²⟩": 0.752, "coordination_number": 6, "shape": "octahedral", "opposite_each_other": ["H₂O and H₂O", "H₂O and ring N (like atom 1) of C₆H₅N₃", "H₂O and ring N (like atom 1) of C₆H₅N₃"], "bonds_to_the_centre": [{"donor": "ring N (like atom 1) of C₆H₅N₃", "B3LYP-D4_lengths_Å": [2.005, 2.005], "ωB97M-V_bond_orders": [0.24, 0.24]}, {"donor": "H₂O", "B3LYP-D4_lengths_Å": [2.053, 2.058, 2.369, 2.375], "ωB97M-V_bond_orders": [0.16, 0.16, 0.06, 0.06]}], "ωB97M-V_charges_e": {"Cu": 1.4, "C₆H₅N₃, on average": 0.16, "H₂O, on average": 0.07}, "ωB97M-V_spin_on_the_centre": 0.76, "the_ligands'_movable_protons_are_on": {"ring N (like atom 1)": 2}, "most_positive_proton": {"on": "O", "ωB97M-V_charge_e": 0.438, "B3LYP-D4_bond_length_Å": 0.972}, "ωB97M-V_levels_eV": {"highest filled": -9.362, "lowest empty": -0.883}, "ωB97M-V_dipole_D": 5.09, "ωB97M-V_SMD_solvation_energy_kJ_per_mol": -715.5, "B3LYP-D4_zero_point_energy_kJ_per_mol": 829.0, "symmetry_number": 2, "searched": {"relaxations by the learned potential": 252, "constitutions ranked by DFT": 30, "forms that DFT began to relax": 9}, "other_forms": [{"form": "[Cu(C₆H₅N₃)₂(H₂O)₃]²⁺", "spin": "doublet", "shape": "square pyramidal", "donors": {"ring N (like atom 1) of C₆H₅N₃": 2, "H₂O": 3}, "the_ligands'_movable_protons_are_on": {"ring N (like atom 1)": 2}, "free_energy_above_it_with_no_outer_waters_kJ_per_mol": {"ωB97M-V": 2.4, "PBE0-D3(BJ)": -1.6, "r²SCAN-D4": 1.5, "LC-ωPBE-D3(BJ)": -3.3}}, {"form": "[Cu(C₆H₅N₃)₂(H₂O)₂]²⁺", "spin": "doublet", "shape": "square planar", "donors": {"ring N (like atom 1) of C₆H₅N₃": 2, "H₂O": 2}, "the_ligands'_movable_protons_are_on": {"ring N (like atom 1)": 2}, "free_energy_above_it_with_no_outer_waters_kJ_per_mol": {"ωB97M-V": 17.9, "PBE0-D3(BJ)": 10.1, "r²SCAN-D4": 17.5, "LC-ωPBE-D3(BJ)": 7.0}}], "B3LYP-D4_harmonic_wavenumbers_cm⁻¹": "25 35 44 52 55 69 85 94 100 121 124 128 134 148 158 164 166 173 177 188 196 201 226 227 231 303 308 317 328 339 362 425 437 445 448 458 472 503 551 552 553 581 582 635 637 647 649 650 651 704 707 778 778 796 797 801 802 890 891 916 916 996 996 1020 1022 1036 1036 1054 1058 1137 1138 1151 1153 1185 1188 1268 1269 1307 1308 1325 1327 1358 1365 1422 1425 1433 1433 1485 1488 1542 1543 1573 1582 1587 1595 1646 1647 1679 1680 3196 3197 3207 3207 3224 3224 3245 3245 3568 3570 3728 3737 3769 3771 3806 3811 3846 3849", "B3LYP-D4_atoms_Å": "Cu 0.000 0.000 0.000; C 3.651 -0.281 -2.076; C 4.981 0.095 -2.327; C 5.519 1.028 -1.455; C 4.773 1.564 -0.370; C 3.463 1.189 -0.121; C 2.902 0.248 -1.005; N 1.656 -0.330 -1.081; N 1.606 -1.151 -2.088; N 2.781 -1.136 -2.691; H 5.547 -0.323 -3.160; H 6.549 1.362 -1.600; H 5.253 2.293 0.287; H 2.899 1.599 0.715; C 0.809 4.080 -0.626; C 1.197 5.166 -1.426; C 1.409 4.882 -2.766; C 1.239 3.574 -3.296; C 0.851 2.505 -2.505; C 0.636 2.779 -1.141; N 0.273 1.985 -0.077; N 0.214 2.696 1.010; N 0.528 3.942 0.704; H 1.324 6.167 -1.012; H 1.716 5.686 -3.440; H 1.420 3.411 -4.361; H 0.719 1.507 -2.919; O -1.699 0.172 1.139; O -1.519 0.098 -1.823; O 1.069 -0.250 2.099; O -0.292 -2.035 0.093; H 2.935 -1.727 -3.509; H 0.535 4.653 1.437; H -2.302 0.871 0.835; H -1.484 0.398 2.060; H -1.071 0.025 -2.680; H -2.137 -0.649 -1.809; H 1.630 0.498 2.354; H 1.670 -1.011 2.085; H -1.220 -2.268 0.267; H -0.058 -2.489 -0.734", "forms_compared_with_outer_waters": {"about": "Each is from its own search, and as DFT left it. Their free energies are by ωB97M-V and the learned potential's vibrations, and are unsure by about 10 kJ/mol. ", "forms": [{"form": "[Cu(C₆H₅N₃)₂(H₂O)₄]²⁺", "spin": "doublet", "shape": "octahedral", "donors": {"ring N (like atom 1) of C₆H₅N₃": 2, "H₂O": 4}, "the_ligands'_movable_protons_are_on": {"ring N (like atom 1)": 2}, "free_energy_kJ_per_mol": 0}, {"form": "[Cu(C₆H₅N₃)₂(H₂O)₃]²⁺", "spin": "doublet", "shape": "square pyramidal", "donors": {"ring N (like atom 1) of C₆H₅N₃": 2, "H₂O": 3}, "the_ligands'_movable_protons_are_on": {"ring N (like atom 1)": 2}, "free_energy_kJ_per_mol": 7}]}, "its_clusters_with_outer_waters": [{"hydrogen_bonds_given_to_the_outer_waters": 10, "hydrogen_bonds_taken_from_them": 4, "ωB97M-V_charge_on_them_e": 0.41, "B3LYP-D4_bonds_to_the_centre_Å": {"ring N (like atom 1) of C₆H₅N₃": [2.011, 2.02], "H₂O": [2.055, 2.064, 2.384, 2.452]}, "ωB97M-V_chemical_potential_less_that_with_no_outer_waters_kJ_per_mol": -18.0}], "the_first_cluster's_B3LYP-D4_atoms_Å": "Cu 0.000 0.000 0.000; C 3.729 -0.097 -1.966; C 5.044 0.345 -2.183; C 5.495 1.346 -1.338; C 4.674 1.887 -0.310; C 3.379 1.446 -0.094; C 2.907 0.432 -0.949; N 1.703 -0.229 -1.045; N 1.751 -1.091 -2.017; N 2.942 -1.029 -2.577; H 5.667 -0.078 -2.973; H 6.509 1.733 -1.459; H 5.083 2.673 0.328; H 2.763 1.858 0.702; C 0.608 4.074 -0.880; C 0.909 5.113 -1.778; C 1.052 4.743 -3.105; C 0.902 3.394 -3.533; C 0.602 2.371 -2.649; C 0.454 2.735 -1.296; N 0.182 2.005 -0.165; N 0.162 2.797 0.868; N 0.409 4.030 0.469; H 1.023 6.144 -1.442; H 1.288 5.506 -3.850; H 1.027 3.163 -4.593; H 0.487 1.342 -2.982; O -1.677 0.202 1.187; O -1.656 -0.008 -1.807; O 1.299 -0.125 1.995; O -0.206 -2.045 0.002; H 3.146 -1.678 -3.366; H 0.436 4.808 1.171; H -2.292 0.836 0.728; H -1.430 0.632 2.047; H -1.256 -0.171 -2.689; H -2.250 -0.781 -1.676; H 0.754 0.036 2.782; H 1.603 -1.054 2.046; H -1.031 -2.314 0.475; H -0.301 -2.409 -0.925; O -3.049 1.864 -0.430; H -4.004 1.735 -0.536; H -2.632 1.326 -1.144; O 2.923 -2.938 -4.589; H 3.683 -3.399 -4.974; H 2.456 -3.597 -4.003; O 2.007 -2.793 1.391; H 1.170 -2.659 0.884; H 1.814 -3.493 2.033; O -0.688 1.546 3.300; H -0.352 2.198 2.647; H -1.275 2.039 3.894; O -0.721 -0.958 -4.232; H 0.107 -0.864 -4.771; H -1.442 -1.035 -4.874; O 1.682 -4.512 -2.783; H 0.812 -4.094 -2.609; H 2.248 -4.279 -2.009; O -2.622 -2.344 1.216; H -2.850 -2.798 2.041; H -2.479 -1.394 1.435; O 0.501 6.093 2.286; H 1.165 5.968 2.983; H -0.331 6.240 2.764; O 1.538 -0.832 -5.723; H 2.079 -0.060 -5.496; H 2.059 -1.606 -5.405; O -0.738 -3.083 -2.430; H -1.694 -3.088 -2.212; H -0.653 -2.360 -3.096; O -3.237 -2.318 -1.455; H -4.169 -2.381 -1.714; H -3.214 -2.431 -0.478; O 3.433 -3.874 -0.721; H 2.979 -3.470 0.057; H 4.050 -3.194 -1.031"}], "notes_on_the_results": {"doubts": ["[Cu(C₆H₅N₃)(H₂O)₅]²⁺: It has an imaginary wavenumber of 107i cm⁻¹, which was counted as real, so it may not be a minimum."]}, "run_times": ["a search by a learned potential (OrbMol-v2, with a cheap continuum), with single points by B3LYP-D4 in C-PCM water in PySCF (30 atoms): 938 s on 16 vCPUs (AMD EPYC).", "relaxation of the likeliest forms by B3LYP-D4 in C-PCM water, in PySCF, 2 runs (30 atoms): 342 to 1,586 s each on 16 vCPUs (AMD EPYC).", "a search by a learned potential (OrbMol-v2, with a cheap continuum), with single points and forces by B3LYP-D4 in C-PCM water in PySCF, 3 runs (30 to 41 atoms): 708 to 4,099 s each on 16 vCPUs (AMD EPYC, Intel Xeon).", "a search by a learned potential (OrbMol-v2, with a cheap continuum), with single points by B3LYP-D4 in C-PCM water in PySCF, 2 runs (3 to 14 atoms): 18 to 173 s each on 8 vCPUs (AMD EPYC).", "relaxation of the likeliest forms by B3LYP-D4 in C-PCM water, in PySCF, 2 runs (3 to 14 atoms): 17 to 103 s each on 4 vCPUs (AMD EPYC).", "vibrations by B3LYP-D4 in C-PCM water, in PySCF, 2 runs (3 to 14 atoms): 5 to 401 s each on 4 vCPUs (AMD EPYC).", "def2-TZVPD single points in PySCF, in four functionals in SMD water, and in ωB97M-V also in C-PCM and a vacuum, 2 runs (3 to 14 atoms): 11 to 307 s each on 4 vCPUs (AMD EPYC).", "def2-TZVPD single points in PySCF, in four functionals in SMD water, and in ωB97M-V also in C-PCM and a vacuum, 4 runs (27 to 30 atoms): 1,258 to 1,412 s each on 8 vCPUs (AMD EPYC).", "vibrations by B3LYP-D4 in C-PCM water, in PySCF, 8 runs (30 to 41 atoms): 1,000 to 2,702 s each on 32 vCPUs (AMD EPYC, Intel Xeon).", "vibrations by B3LYP-D4 in C-PCM water, in PySCF (27 atoms): 1,750 s on 16 vCPUs (AMD EPYC).", "a search of outer waters by a learned potential (OrbMol-v2, with a cheap continuum), 6 runs (50 to 77 atoms): 1,027 to 2,945 s each on 32 vCPUs (AMD EPYC).", "relaxation with outer waters by B3LYP-D4 in C-PCM water, in PySCF, 3 runs (66 to 77 atoms): 1,420 to 2,862 s each on 32 vCPUs (AMD EPYC).", "vibrations with outer waters by B3LYP-D4 in C-PCM water, in PySCF, 23 runs (50 to 77 atoms): 1,050 to 8,626 s each on 32 vCPUs (AMD EPYC, Intel Xeon).", "def2-TZVPD single points in PySCF, in three functionals in SMD water (66 atoms): 1,719 s on 32 vCPUs (AMD EPYC).", "relaxation with outer waters by B3LYP-D4 in C-PCM water, in PySCF, 3 runs (50 atoms): 621 to 928 s each on 16 vCPUs (AMD EPYC).", "def2-TZVPD single points in PySCF, in three functionals in SMD water, 3 runs (50 atoms): 852 to 1,136 s each on 16 vCPUs (AMD EPYC, Intel Xeon).", "relaxation of the likeliest forms by B3LYP-D4 in C-PCM water, in PySCF (41 atoms): 2,388 s on 32 vCPUs (AMD EPYC).", "def2-TZVPD single points in PySCF, in four functionals in SMD water, and in ωB97M-V also in C-PCM and a vacuum, 4 runs (35 to 41 atoms): 1,481 to 2,182 s each on 16 vCPUs (AMD EPYC, Intel Xeon).", "def2-TZVPD single points in PySCF, in three functionals in SMD water, 2 runs (74 to 77 atoms): 2,276 to 2,880 s each on 60 vCPUs (Intel Xeon)."]}